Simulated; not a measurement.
{"formula": "Mg2FeSbO6", "space_group": "P2_1/m", "property": "magnetic ordering temperature, exchange couplings and magnons", "method": {"name": "r²SCAN linear response, with a classical Monte Carlo", "program": "The DFT code and UppASD 6.0.2", "known_error": "On insulators it came within a fifth of the measured ordering temperature for 10 of 16 in our first test, but within a quarter for only 3 of 11 in a second, where it gave 0.5 to 5 times the measured one."}, "notes": ["The spins are turned slightly, with all the electrons free to relax, and the energy is mapped on E = −Σ J e·e over pairs of unit vectors, so a positive J favours parallel spins.", "The magnons are from linear spin-wave theory without anisotropy.", "The response is on a k-mesh of 54 points, with 412 empty bands and a smearing of 0.05 eV.", "The response leaves out the U with which the crystal was relaxed.", "The Curie–Weiss temperature is much rougher than an ordering temperature, and can have the wrong sign where couplings compete.", "A coupling's neighbours are the number of such pairs that an atom of its first site has, on average.", "With the same couplings, quantum spins S would have mean-field and Curie–Weiss temperatures (S + 1)/S times as large as these classical ones.", "For Cr, Mn, Fe and Ni, r²SCAN's couplings are about 1.1 to 1.7 times too strong (judging by Alaei et al., arXiv:2504.15764). Classical spins order too low, which partly hides that in the temperature.", "The values leave out spin–orbit coupling.", "The remaining notes are on the crystal's structure and ground state.", "In our tests on oxides, the gap in r²SCAN with a U missed measured ones by 0.5 eV on average, and was about as often too wide as too narrow.", "r²SCAN+U can choose the wrong magnetic order, or give one to a crystal that really has none."], "caution": "The crystal's structure or ground state is in some doubt; see the notes after the results.", "values": {"neel_temperature_K": 163, "mean_field_temperature_K": 350, "curie_weiss_temperature_K": -318, "model_keeps_the_order": true, "magnon_bandwidth_meV": 39, "fastest_magnon_speed_km_per_s": 21, "slowest_magnon_speed_km_per_s": 5.7, "mean_spins_with_what_they_induce_μB": {"Fe": 4.87}, "chief_couplings": [{"pair": "Fe–Fe", "distance_Å": 3.77, "neighbours": 2, "spins": "opposed", "J_meV": -36.9}, {"pair": "Fe–Fe", "distance_Å": 5.14, "neighbours": 2, "spins": "opposed", "J_meV": -1.8}, {"pair": "Fe–Fe", "distance_Å": 5.34, "neighbours": 2, "spins": "opposed", "J_meV": -4.3}, {"pair": "Fe–Fe", "distance_Å": 7.54, "neighbours": 2, "spins": "parallel", "J_meV": 2.1}]}, "structure": {"cell": {"a": 5.143, "b": 7.54, "c": 5.339, "beta": 90.61}, "sites": [["Mg", "2e", 0.0184, 0.25, 0.5701], ["Mg", "2e", 0.5068, 0.25, 0.0376], ["Fe", "2a", 0, 0, 0], ["Sb", "2d", 0.5, 0, 0.5], ["O", "2e", 0.6384, 0.25, 0.429], ["O", "2e", 0.8787, 0.25, 0.9313], ["O", "4f", 0.1829, 0.0691, 0.3226], ["O", "4f", 0.3283, 0.069, 0.8105]], "relaxed_in": "r²SCAN+U (U = 2.5 eV on Fe)", "starting_structure": "a calculated one from the Alexandria database"}, "ground_state": {"method": "r²SCAN+U", "program": "dft", "energy_above_hull_meV_per_atom": 87, "magnetic_order": "antiferromagnetic"}, "notes_on_the_results": {"notes": ["In this calculation it is an insulator.", "All of one atom's couplings add up to: Fe +90.6 meV. In such a sum each counts as positive where it favours this order. The model fades them out between 7 and 14 Å, and each sum is of the faded ones, though the chief couplings are given whole. In the model, parallel spins lie 86 meV per spin above this order, with the structure held.", "In the model this order is stable against every small turn, so no spiral, canting or other order lies lower.", "The remaining notes are on the crystal's structure and ground state.", "Another structure of this formula, one from Alexandria in space group R3, lies 71 meV per atom below the crystal."]}, "run_times": {"this_property": ["r²SCAN single point (40 atoms, 36 k-points, spin-polarised, light settings): 11 s on 16 vCPUs (AMD EPYC).", "r²SCAN single point with exchange couplings (40 atoms, 54 k-points, spin-polarised): 12 min on 16 vCPUs (AMD EPYC).", "UppASD, classical Heisenberg Monte Carlo temperature scan with the model's ground state and spin waves (4 spins and 228 couplings per cell, supercells of some thousands of spins): 19 s on 16 vCPUs (Intel Xeon).", "Together these used 3.4 vCPU-hours."]}}